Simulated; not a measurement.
{"formula": "Zn3In2O6", "space_group": "P1", "property": "relaxed structure and formation energy", "method": {"name": "r²SCAN", "program": "dft", "known_error": "On oxides and halides in our tests, it missed measured formation enthalpies by 0.07 eV per atom and volumes by 1% on average. Its competing phases and elements may have used any of our builds. Put on one zero, their energies agreed within 0.13 meV per atom in nine of ten, but about one magnetic run in fifty ended in another state."}, "notes": ["The hull is built from a list of measured and predicted phases of these elements, in the same method. Most of those were relaxed by a learned potential and then loosely by DFT, which in a few left the potential's cell as it was.", "A label such as Zn1 counts that element's sites, in the structure's order.", "The formation energy is relative to hcp Zn, tetragonal In and O₂ molecules.", "The relaxed crystal is itself among the listed phases, one from the Materials Project.", "The gap of an oxide of Zn, Cd, In or tetravalent Sn in r²SCAN is often half the real one."], "values": {"formation_energy_eV_per_atom": -1.692, "energy_above_hull_meV_per_atom": 42, "cohesive_energy_eV_per_atom": 4.08, "band_gap_eV": 1.22, "gap_is_direct": true, "least_direct_gap_eV": 1.22, "density_g_per_cm3": 6.26, "volume_Å3_per_atom": 12.59, "magnetic_order": "none", "dimensions_of_bonding": 3, "is_polar": true, "nearest_neighbours_Å": {"Zn–O": 1.89, "In–O": 2.01}, "neighbours": {"Zn1 and Zn7": "4 O at 1.93 to 2.00 Å [ZnO₄ tetrahedron, angles 102 to 114°]", "Zn2 and Zn8": "5 O (4 at 1.97 to 2.03 and 1 at 2.58 to 2.71 Å)", "Zn3, Zn4, Zn9 and Zn10": "4 O at 1.95 to 2.04 Å [ZnO₄ tetrahedron, angles 104 to 114°]", "Zn5": "5 O (3 at 1.90 to 1.98 and 2 at 2.22 to 2.31 Å) [ZnO₅ trigonal bipyramid]", "Zn6 and Zn11": "5 O (4 at 1.89 to 2.10 and 1 at 2.50 to 2.54 Å) [distorted ZnO₅ trigonal bipyramid]", "Zn12": "4 O (2 at 1.92, 1 at 1.95 and 1 at 1.98 Å) [ZnO₄ tetrahedron, angles 103 to 114°]", "In1, In2, In6 and In7": "6 O at 2.19 to 2.23 Å [InO₆ octahedron, angles 79 to 101°]", "In3, In5 and In8": "5 O at 2.01 to 2.34 Å [InO₅ trigonal bipyramid]", "In4": "5 O (4 at 2.04 to 2.08 and 1 at 2.90 Å) [InO₄ tetrahedron, angles 103 to 116°]", "O1, O2, O3, O4, O13, O15 and O16": "1 Zn at 1.95 to 2.02 Å and 3 In at 2.19 to 2.22 Å", "O5 and O8": "3 Zn (2 at 1.92 to 1.98 and 1 at 2.22 to 2.31 Å) and 1 In at 2.04 Å", "O6 and O18": "2 Zn (1 at 1.92 to 1.93 and 1 at 2.50 to 2.54 Å) and 2 In at 2.04 to 2.05 Å", "O7, O9, O20 and O22": "3 Zn at 1.98 to 2.10 Å and 1 In at 2.06 to 2.20 Å", "O10 and O21": "4 Zn at 1.98 to 2.01 Å", "O11": "3 Zn (1 at 1.90, 1 at 1.91 and 1 at 2.71 Å) and 1 In at 2.02 Å", "O12": "3 Zn (1 at 1.96, 1 at 1.97 and 1 at 1.98 Å) and 2 In at 2.34 and 2.90 Å", "O14": "4 In (1 at 2.08, 2 at 2.22 and 1 at 2.23 Å)", "O17 and O23": "2 Zn at 1.95 to 1.96 Å and 2 In at 2.07 to 2.29 Å", "O19": "3 Zn (1 at 1.97, 1 at 2.00 and 1 at 2.01 Å) and 1 In at 2.19 Å", "O24": "3 Zn (1 at 1.89, 1 at 1.90 and 1 at 2.58 Å) and 1 In at 2.01 Å"}, "shortest_distances_of_other_pairs_Å": {"Zn–Zn": 3.14, "Zn–In": 3.19, "In–In": 3.3}, "lowest_mixture_of_other_formulas": [{"formula": "ZnO", "space_group": "P6_3mc", "share_of_atoms": 0.545, "formation_energy_eV_per_atom": -1.636, "structure_is_from": "the Materials Project"}, {"formula": "In2O3", "space_group": "Ia-3", "share_of_atoms": 0.455, "formation_energy_eV_per_atom": -1.851, "structure_is_from": "the Materials Project"}], "energy_above_that_mixture_meV_per_atom": 42}, "measured": ["Measured on In2O3(ZnO)3 (lamellar, wurtzite-type ZnO slabs interspersed with InO3 lamella, R-3m): band gap 2.6 eV."], "structure": {"cell": {"a": 5.815, "b": 6.728, "c": 14.292, "alpha": 83.14, "beta": 85.94, "gamma": 89.96}, "sites": [["Zn", "1a", 0, 0, 0], ["Zn", "1a", 0, 0.5074, 0.0097], ["Zn", "1a", 0.2405, 0.366, 0.5783], ["Zn", "1a", 0.2418, 0.8645, 0.5753], ["Zn", "1a", 0.2988, 0.4602, 0.1977], ["Zn", "1a", 0.3011, 0.9633, 0.193], ["Zn", "1a", 0.4368, 0.6508, 0.3995], ["Zn", "1a", 0.4968, 0.758, 0.0076], ["Zn", "1a", 0.7368, 0.6126, 0.5806], ["Zn", "1a", 0.7387, 0.1156, 0.5758], ["Zn", "1a", 0.8066, 0.2059, 0.191], ["Zn", "1a", 0.939, 0.4152, 0.403], ["In", "1a", 0.3698, 0.0584, 0.7871], ["In", "1a", 0.3663, 0.5636, 0.791], ["In", "1a", 0.4384, 0.1762, 0.3792], ["In", "1a", 0.4996, 0.2548, 0.0094], ["In", "1a", 0.797, 0.7023, 0.1963], ["In", "1a", 0.8677, 0.8093, 0.7921], ["In", "1a", 0.8731, 0.3114, 0.788], ["In", "1a", 0.9386, 0.9044, 0.3837], ["O", "1a", 0.0244, 0.0425, 0.8622], ["O", "1a", 0.022, 0.5398, 0.8671], ["O", "1a", 0.2131, 0.8288, 0.7144], ["O", "1a", 0.2191, 0.3304, 0.7166], ["O", "1a", 0.2601, 0.4367, 0.3605], ["O", "1a", 0.291, 0.9052, 0.3694], ["O", "1a", 0.3144, 0.9924, 0.0445], ["O", "1a", 0.3264, 0.5044, 0.041], ["O", "1a", 0.4113, 0.1281, 0.5343], ["O", "1a", 0.415, 0.6226, 0.5405], ["O", "1a", 0.4499, 0.7112, 0.1987], ["O", "1a", 0.4694, 0.205, 0.2143], ["O", "1a", 0.5206, 0.7943, 0.866], ["O", "1a", 0.5248, 0.29, 0.8626], ["O", "1a", 0.714, 0.5799, 0.7184], ["O", "1a", 0.7157, 0.0783, 0.7147], ["O", "1a", 0.7637, 0.6506, 0.3582], ["O", "1a", 0.7893, 0.181, 0.37], ["O", "1a", 0.8251, 0.751, 0.0414], ["O", "1a", 0.8387, 0.2378, 0.0424], ["O", "1a", 0.9129, 0.3756, 0.5431], ["O", "1a", 0.9108, 0.8715, 0.5357], ["O", "1a", 0.9681, 0.9569, 0.2243], ["O", "1a", 0.9742, 0.446, 0.1916]], "relaxed_in": "r²SCAN", "before_relaxation": {"source": "a calculated one from the Materials Project", "space_group": "P1", "cell": {"a": 5.91, "b": 6.835, "c": 14.515, "alpha": 83.12, "beta": 85.98, "gamma": 89.91}, "sites": [["Zn", "1a", 0, 0, 0], ["Zn", "1a", 0.0008, 0.508, 0.0035], ["Zn", "1a", 0.2357, 0.3646, 0.5737], ["Zn", "1a", 0.2413, 0.8589, 0.5739], ["Zn", "1a", 0.2989, 0.4564, 0.1965], ["Zn", "1a", 0.3018, 0.957, 0.1941], ["Zn", "1a", 0.4359, 0.6494, 0.3938], ["Zn", "1a", 0.497, 0.7545, 0.0035], ["Zn", "1a", 0.7347, 0.6077, 0.5761], ["Zn", "1a", 0.7392, 0.1147, 0.5743], ["Zn", "1a", 0.8064, 0.2062, 0.1931], ["Zn", "1a", 0.9365, 0.4128, 0.3939], ["In", "1a", 0.3684, 0.0571, 0.786], ["In", "1a", 0.3678, 0.5603, 0.7871], ["In", "1a", 0.4356, 0.1697, 0.3805], ["In", "1a", 0.499, 0.2519, 0.0114], ["In", "1a", 0.7973, 0.701, 0.1948], ["In", "1a", 0.8676, 0.8073, 0.7887], ["In", "1a", 0.8723, 0.3085, 0.7866], ["In", "1a", 0.9375, 0.9026, 0.3828], ["O", "1a", 0.0233, 0.0396, 0.8615], ["O", "1a", 0.0229, 0.5382, 0.8631], ["O", "1a", 0.2125, 0.8268, 0.7129], ["O", "1a", 0.2177, 0.3276, 0.7134], ["O", "1a", 0.2617, 0.4289, 0.3618], ["O", "1a", 0.2886, 0.904, 0.3639], ["O", "1a", 0.3167, 0.9864, 0.0438], ["O", "1a", 0.3218, 0.5031, 0.0418], ["O", "1a", 0.4103, 0.1226, 0.5341], ["O", "1a", 0.4129, 0.6202, 0.5363], ["O", "1a", 0.4503, 0.704, 0.2049], ["O", "1a", 0.4688, 0.2026, 0.2088], ["O", "1a", 0.521, 0.7901, 0.8629], ["O", "1a", 0.5235, 0.2883, 0.8628], ["O", "1a", 0.7144, 0.5764, 0.7149], ["O", "1a", 0.7147, 0.0773, 0.7136], ["O", "1a", 0.763, 0.6524, 0.357], ["O", "1a", 0.7839, 0.1762, 0.365], ["O", "1a", 0.8246, 0.747, 0.0406], ["O", "1a", 0.8415, 0.2408, 0.0426], ["O", "1a", 0.9103, 0.3728, 0.5368], ["O", "1a", 0.9101, 0.8691, 0.5342], ["O", "1a", 0.9679, 0.955, 0.2222], ["O", "1a", 0.9722, 0.4423, 0.205]]}}, "notes_on_the_results": {"notes": ["DFT reaches this structure both by itself and after a learned potential has taken the relaxation's first steps. No distortion of lower symmetry was looked for, except any that an order of spins or orbitals brings, so the crystal may be unstable against one.", "Through its 4 to 5 O, each Zn shares edges with 0 to 2 Zn and 0 to 3 In, and corners with 4 to 8 Zn (Zn–O–Zn 104 to 125°) and 2 to 6 In. Through its 5 to 6 O, each In shares edges with 0 to 3 Zn and 0 to 6 In, and corners with 5 to 9 Zn and 0 to 4 In (In–O–In 114 to 178°).", "Another structure of this formula, one from the Materials Project in space group P2_1/m, lies 1 meV per atom below the crystal, which counts as a tie, and has nearly the same volume.", "No moments survive from a start with parallel spins.", "The band gap is direct, at Γ. The valence bands are as high at the zone-boundary point k = (0, 0, 0.5), to within 0.01 eV. Here k is in the reciprocal axes of the conventional cell."]}, "run_times": {"relaxation_and_ground_state": ["The learned potential PET-MAD, first guess at the structure, which DFT may not use (44 atoms): 15 s on 4 vCPUs (Intel Xeon).", "r²SCAN single point, 2 runs (44 atoms, spin-polarised): 16 s (18 k-points) and 27 s (24 k-points) on 16 vCPUs (AMD EPYC).", "r²SCAN single point (44 atoms, 80 k-points): 3.4 min on 4 vCPUs (Intel Xeon Platinum 8488C).", "r²SCAN relaxation, 2 runs (44 atoms): 22 s (12 k-points, 6 steps) and 40 s (24 k-points, 5 steps) on 16 vCPUs (Intel Xeon).", "r²SCAN single point with band energies (44 atoms, 24 k-points, bands at 103 k-points): 5 s on one H100 GPU.", "r²SCAN single point with band energies (44 atoms, 24 k-points, bands at 29 k-points): 71 s on 4 vCPUs (Intel Xeon 6975P-C).", "Together these used 47 vCPU-minutes and 5 s of an H100."]}}